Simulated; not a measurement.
{"material": "monolayer WSi₂N₄ on Zn(0001)", "family": "contacts to monolayer semiconductors", "design": {"channel": "WSi2N4", "contact": "Zn", "face": null}, "system": "monolayer WSi₂N₄ on Zn(0001)", "channel": "WSi₂N₄", "contact": "Zn", "contact_structure": "hcp", "contact_face": "(0001)", "method": "One unstrained sheet on a slab of the contact, relaxed in r²SCAN+rVV10 by our DFT code, with 0.1 eV of Gaussian smearing, from a structure that the learned potential PET-MAD had chosen and relaxed. The free sheet's HSE06 band edges, with spin–orbit shifts from r²SCAN in VASP, are placed by the electrostatic potential at the sheet's innermost atoms. The values are the cells' weighted mean.", "check_against_measurements": {"summary": "Against published spectra of 18 monolayers on clean conductors (such as those of Bruix et al.), hole barriers were 0.20 eV off (root mean square, and 0.64 at worst), and the change from one channel to another 0.13 eV off, while three monolayer transistors' electron barriers (Xing et al. and Liu et al.) were 0.16 to 0.63 eV under the calculated ones. The change from one contact to another is much less sure: in those spectra it was 0.23 eV off, no better than predicting no change (0.20), and in devices, mostly of thicker flakes that were calculated as one sheet, it was 0.34 eV off against 0.42, a gain that rests on one laboratory's series, with only 5 of 14 large calculated changes measured at half their size or more. One more measured contact gave no result, as its relaxation didn't settle. A later comparison, with one spectrum each of MoSSe, WSSe, PtTe₂, phosphorene, arsenene and PbI₂ (such as that of Sakano et al.), was worse: their hole barriers were 0.38 eV off (0.73 for phosphorene), and a change of channel 0.41 eV, against 0.73 for predicting none. Beyond those, only the dichalcogenides of Mo and W, PtSe₂, InSe and GaSe were compared. The other properties, the metallic compounds and most of the other contacts weren't.", "properties": {"electron barrier": {"bar": "missed, with an error of 0.23 eV in a change of contact in spectra, against 0.20 for predicting no change, though it met the bar in devices and, over all the spectra, for a change of channel", "least_change_taken_as_resolved": "0.45 eV"}, "hole barrier": {"bar": "missed, with an error of 0.23 eV in a change of contact in spectra, against 0.20 for predicting no change, though it met the bar in devices and, over all the spectra, for a change of channel", "least_change_taken_as_resolved": "0.45 eV"}}, "failed": {"a barrier's change between two contacts, against spectra": "an error in a change of 0.23 eV, against a bar of 0.40 and 0.20 for predicting no change, though it beat that against devices"}}, "limits": "This is an ideal, clean and static contact to an undoped sheet, unlike a metal that is evaporated straight onto one. The free sheet's edges are moved rigidly, which leaves out the contact's screening of the gap and the mixing of their states. Barriers read from transistors can be far lower. Only pure Fe, Co and Ni have spin, and no charge density wave is looked for, though a contact's free top layer can relax into one. The sheet can shift one thin slab's work function by up to about 0.3 eV.", "definitions": "The electron barrier is the sheet's conduction edge less the Fermi level, and the hole barrier the Fermi level less its valence edge. The spacing is between the two facing planes of atoms. The work of separation parts the two without letting either relax.", "free_sheet": {"structure": "MoSi₂N₄ type (α₁)", "lattice_A": [2.892, 2.892], "ionisation_energy_eV": 5.548, "electron_affinity_eV": 2.854}, "values": {"electron_barrier_eV": 0.962, "hole_barrier_eV": 1.732, "work_function_of_slab_underside_eV": 4.179, "vacuum_level_change_on_adding_sheet_eV": -0.358, "rigid_work_of_separation_J_per_m2": 0.363, "spacing_between_outer_planes_A": 3.407}, "cells": [{"contact_thickness": "4 planes", "contact_strains": [-0.0234, -0.0234], "area_A2": 50.7, "weight": 0.5, "values": {"electron_barrier_eV": 0.925, "hole_barrier_eV": 1.769, "work_function_of_slab_underside_eV": 4.142, "vacuum_level_change_on_adding_sheet_eV": -0.357, "rigid_work_of_separation_J_per_m2": 0.368, "spacing_between_outer_planes_A": 3.393}, "largest_force_eV_per_A": 0.038, "structure_from_learned_potential": {"cell_A": [[-1.446, 7.513, 0.0], [-5.784, -5.009, 0.0], [0.0, 0.0, 31.796]], "symbols": ["W", "N", "Si", "N", "N", "Si", "N", "W", "N", "Si", "N", "N", "Si", "N", "W", "N", "Si", "N", "N", "Si", "N", "W", "N", "Si", "N", "N", "Si", "N", "W", "N", "Si", "N", "N", "Si", "N", "W", "N", "Si", "N", "N", "Si", "N", "W", "N", "Si", "N", "N", "Si", "N", "Zn", "Zn", "Zn", "Zn", "Zn", "Zn", "Zn", "Zn", "Zn", "Zn", "Zn", "Zn", "Zn", "Zn", "Zn", "Zn", "Zn", "Zn", "Zn", "Zn", "Zn", "Zn", "Zn", "Zn", "Zn", "Zn", "Zn", "Zn", "Zn", "Zn", "Zn", "Zn", "Zn", "Zn", "Zn", "Zn"], "positions_A": [[-10.6, -3.347, 21.293], [-10.601, -1.677, 22.561], [-10.602, -1.679, 24.288], [-9.155, -2.514, 24.796], [-10.6, -1.677, 20.02], [-10.599, -1.678, 18.303], [-9.153, -2.512, 17.793], [-12.046, -0.842, 21.292], [-12.047, 0.827, 22.561], [-12.048, 0.825, 24.288], [-10.601, -0.009, 24.796], [-12.051, 0.825, 20.017], [-12.04, 0.829, 18.302], [-10.598, -0.01, 17.792], [-9.154, -0.842, 21.291], [-9.156, 0.827, 22.56], [-9.156, 0.825, 24.288], [-7.71, -0.009, 24.796], [-9.155, 0.827, 20.019], [-9.153, 0.826, 18.303], [-7.706, -0.007, 17.792], [-10.601, 1.662, 21.291], [-10.601, 3.331, 22.561], [-10.602, 3.329, 24.288], [-9.155, 2.495, 24.796], [-10.601, 3.332, 20.02], [-10.599, 3.332, 18.303], [-9.154, 2.496, 17.793], [-6.263, -0.842, 21.292], [-6.264, 0.828, 22.561], [-6.264, 0.825, 24.288], [-4.818, -0.009, 24.796], [-6.263, 0.828, 20.02], [-6.26, 0.826, 18.303], [-4.814, -0.008, 17.793], [-7.709, 1.663, 21.291], [-7.71, 3.332, 22.561], [-7.71, 3.33, 24.288], [-6.263, 2.496, 24.796], [-7.709, 3.337, 20.016], [-7.708, 3.326, 18.301], [-6.262, 2.495, 17.793], [-9.155, 4.166, 21.292], [-9.156, 5.836, 22.561], [-9.156, 5.834, 24.288], [-7.709, 5.0, 24.795], [-9.15, 5.834, 20.017], [-9.157, 5.839, 18.302], [-7.707, 5.001, 17.768], [-0.974, 4.998, 14.622], [-2.881, 3.332, 14.597], [-0.482, 2.504, 15.114], [-4.821, 1.671, 14.522], [-2.396, 0.836, 14.617], [0.002, 0.018, 14.587], [-4.355, -0.839, 14.6], [-3.376, 5.846, 14.503], [-5.308, 4.19, 14.627], [-5.784, -1.113, 12.07], [-1.928, 2.226, 12.07], [-5.302, -3.618, 12.07], [-3.856, 0.556, 12.07], [-1.446, -0.278, 12.07], [-6.266, 1.391, 12.07], [-3.374, -1.948, 12.07], [-2.41, 4.731, 12.07], [-4.338, 3.061, 12.07], [-0.964, 5.009, 9.547], [-2.892, 3.339, 9.547], [-0.482, 2.504, 9.547], [-4.82, 1.67, 9.547], [-2.41, 0.835, 9.547], [0.0, 0.0, 9.547], [-4.338, -0.835, 9.547], [-3.374, 5.844, 9.547], [-5.302, 4.174, 9.547], [-5.784, -1.113, 7.0], [-1.928, 2.226, 7.0], [-5.302, -3.618, 7.0], [-3.856, 0.556, 7.0], [-1.446, -0.278, 7.0], [-6.266, 1.391, 7.0], [-3.374, -1.948, 7.0], [-2.41, 4.731, 7.0], [-4.338, 3.061, 7.0]]}, "structure_after_dft": {"cell_A": [[-1.446, 7.513, 0.0], [-5.784, -5.009, 0.0], [0.0, 0.0, 31.796]], "symbols": ["W", "N", "Si", "N", "N", "Si", "N", "W", "N", "Si", "N", "N", "Si", "N", "W", "N", "Si", "N", "N", "Si", "N", "W", "N", "Si", "N", "N", "Si", "N", "W", "N", "Si", "N", "N", "Si", "N", "W", "N", "Si", "N", "N", "Si", "N", "W", "N", "Si", "N", "N", "Si", "N", "Zn", "Zn", "Zn", "Zn", "Zn", "Zn", "Zn", "Zn", "Zn", "Zn", "Zn", "Zn", "Zn", "Zn", "Zn", "Zn", "Zn", "Zn", "Zn", "Zn", "Zn", "Zn", "Zn", "Zn", "Zn", "Zn", "Zn", "Zn", "Zn", "Zn", "Zn", "Zn", "Zn", "Zn", "Zn", "Zn"], "positions_A": [[-10.601, -3.348, 21.32], [-10.601, -1.678, 22.571], [-10.601, -1.678, 24.305], [-9.155, -2.513, 24.798], [-10.601, -1.679, 20.07], [-10.601, -1.679, 18.336], [-9.155, -2.513, 17.846], [-12.047, -0.844, 21.32], [-12.047, 0.826, 22.571], [-12.047, 0.826, 24.304], [-10.601, -0.009, 24.798], [-12.047, 0.826, 20.069], [-12.047, 0.825, 18.336], [-10.601, -0.01, 17.846], [-9.155, -0.844, 21.32], [-9.155, 0.826, 22.571], [-9.155, 0.826, 24.304], [-7.709, -0.009, 24.798], [-9.155, 0.826, 20.07], [-9.155, 0.826, 18.336], [-7.708, -0.009, 17.846], [-10.601, 1.66, 21.32], [-10.601, 3.33, 22.571], [-10.601, 3.33, 24.305], [-9.155, 2.496, 24.798], [-10.601, 3.33, 20.07], [-10.601, 3.33, 18.336], [-9.156, 2.496, 17.846], [-6.263, -0.844, 21.32], [-6.264, 0.826, 22.571], [-6.263, 0.826, 24.305], [-4.818, -0.009, 24.798], [-6.263, 0.826, 20.07], [-6.263, 0.826, 18.336], [-4.817, -0.01, 17.846], [-7.709, 1.661, 21.32], [-7.709, 3.33, 22.571], [-7.709, 3.33, 24.305], [-6.263, 2.496, 24.798], [-7.709, 3.33, 20.069], [-7.71, 3.33, 18.336], [-6.264, 2.495, 17.846], [-9.155, 4.165, 21.32], [-9.155, 5.835, 22.571], [-9.155, 5.835, 24.305], [-7.709, 5.0, 24.798], [-9.155, 5.835, 20.069], [-9.155, 5.835, 18.336], [-7.709, 5.0, 17.844], [-0.969, 5.007, 14.451], [-2.896, 3.337, 14.454], [-0.485, 2.502, 14.522], [-4.822, 1.669, 14.439], [-2.409, 0.832, 14.439], [0.001, -0.002, 14.449], [-4.34, -0.832, 14.458], [-3.376, 5.843, 14.417], [-5.303, 4.176, 14.449], [-5.784, -1.113, 11.992], [-1.928, 2.226, 11.992], [-5.302, -3.618, 11.992], [-3.856, 0.556, 11.992], [-1.446, -0.278, 11.992], [-6.266, 1.391, 11.992], [-3.374, -1.948, 11.992], [-2.41, 4.731, 11.992], [-4.338, 3.061, 11.992], [-0.964, 5.009, 9.548], [-2.892, 3.339, 9.548], [-0.482, 2.504, 9.548], [-4.82, 1.67, 9.548], [-2.41, 0.835, 9.548], [0.0, 0.0, 9.548], [-4.338, -0.835, 9.548], [-3.374, 5.844, 9.548], [-5.302, 4.174, 9.548], [-5.784, -1.113, 7.087], [-1.928, 2.226, 7.087], [-5.302, -3.618, 7.087], [-3.856, 0.556, 7.087], [-1.446, -0.278, 7.087], [-6.266, 1.391, 7.087], [-3.374, -1.948, 7.087], [-2.41, 4.731, 7.087], [-4.338, 3.061, 7.087]]}}, {"contact_thickness": "5 planes", "contact_strains": [-0.0234, -0.0234], "area_A2": 50.7, "weight": 0.5, "values": {"electron_barrier_eV": 1.0, "hole_barrier_eV": 1.694, "work_function_of_slab_underside_eV": 4.216, "vacuum_level_change_on_adding_sheet_eV": -0.359, "rigid_work_of_separation_J_per_m2": 0.359, "spacing_between_outer_planes_A": 3.422}, "largest_force_eV_per_A": 0.032, "structure_from_learned_potential": {"cell_A": [[-1.446, 7.513, 0.0], [-5.784, -5.009, 0.0], [0.0, 0.0, 34.483]], "symbols": ["W", "N", "Si", "N", "N", "Si", "N", "W", "N", "Si", "N", "N", "Si", "N", "W", "N", "Si", "N", "N", "Si", "N", "W", "N", "Si", "N", "N", "Si", "N", "W", "N", "Si", "N", "N", "Si", "N", "W", "N", "Si", "N", "N", "Si", "N", "W", "N", "Si", "N", "N", "Si", "N", "Zn", "Zn", "Zn", "Zn", "Zn", "Zn", "Zn", "Zn", "Zn", "Zn", "Zn", "Zn", "Zn", "Zn", "Zn", "Zn", "Zn", "Zn", "Zn", "Zn", "Zn", "Zn", "Zn", "Zn", "Zn", "Zn", "Zn", "Zn", "Zn", "Zn", "Zn", "Zn", "Zn", "Zn", "Zn", "Zn", "Zn", "Zn", "Zn", "Zn", "Zn", "Zn", "Zn", "Zn", "Zn"], "positions_A": [[-5.769, 3.366, 23.979], [-5.77, 5.034, 25.248], [-5.77, 5.033, 26.976], [-4.323, 4.199, 27.483], [-5.769, 5.039, 22.705], [-5.769, 5.029, 20.991], [-4.323, 4.198, 20.481], [-7.215, 5.869, 23.98], [-7.216, 7.539, 25.248], [-7.216, 7.537, 26.976], [-5.769, 6.703, 27.482], [-7.211, 7.537, 22.705], [-7.218, 7.541, 20.99], [-5.768, 6.703, 20.458], [-4.323, 5.869, 23.98], [-4.324, 7.539, 25.248], [-4.324, 7.537, 26.975], [-2.878, 6.703, 27.483], [-4.327, 7.536, 22.705], [-4.318, 7.539, 20.99], [-2.876, 6.701, 20.481], [-5.768, 8.374, 23.98], [-5.771, 10.044, 25.249], [-5.77, 10.041, 26.976], [-4.324, 9.208, 27.483], [-5.769, 10.044, 22.708], [-5.767, 10.041, 20.991], [-4.321, 9.207, 20.481], [-1.431, 5.869, 23.979], [-1.432, 7.539, 25.248], [-1.432, 7.537, 26.975], [0.014, 6.703, 27.483], [-1.432, 7.538, 22.707], [-1.43, 7.537, 20.991], [0.017, 6.704, 20.48], [-2.878, 8.374, 23.979], [-2.878, 10.043, 25.249], [-2.878, 10.041, 26.976], [-1.431, 9.207, 27.483], [-2.878, 10.043, 22.708], [-2.876, 10.043, 20.992], [-1.432, 9.208, 20.481], [-4.324, 10.878, 23.981], [-4.324, 12.548, 25.249], [-4.324, 12.546, 26.976], [-2.877, 11.712, 27.483], [-4.323, 12.547, 22.708], [-4.323, 12.546, 20.991], [-2.877, 11.713, 20.481], [-0.953, 5.006, 17.308], [-2.89, 3.347, 17.229], [-0.465, 2.508, 17.34], [-4.83, 1.668, 17.332], [-2.421, 0.842, 17.326], [0.001, 0.008, 17.194], [-4.335, -0.826, 17.776], [-3.375, 5.866, 17.334], [-5.295, 4.197, 17.303], [-5.784, -1.113, 14.751], [-1.928, 2.226, 14.751], [-5.302, -3.618, 14.751], [-3.856, 0.556, 14.751], [-1.446, -0.278, 14.751], [-6.266, 1.391, 14.751], [-3.374, -1.948, 14.751], [-2.41, 4.731, 14.751], [-4.338, 3.061, 14.751], [-0.964, 5.009, 12.163], [-2.892, 3.339, 12.163], [-0.482, 2.504, 12.163], [-4.82, 1.67, 12.163], [-2.41, 0.835, 12.163], [0.0, 0.0, 12.163], [-4.338, -0.835, 12.163], [-3.374, 5.844, 12.163], [-5.302, 4.174, 12.163], [-5.784, -1.113, 9.572], [-1.928, 2.226, 9.572], [-5.302, -3.618, 9.572], [-3.856, 0.556, 9.572], [-1.446, -0.278, 9.572], [-6.266, 1.391, 9.572], [-3.374, -1.948, 9.572], [-2.41, 4.731, 9.572], [-4.338, 3.061, 9.572], [-0.964, 5.009, 7.0], [-2.892, 3.339, 7.0], [-0.482, 2.504, 7.0], [-4.82, 1.67, 7.0], [-2.41, 0.835, 7.0], [0.0, 0.0, 7.0], [-4.338, -0.835, 7.0], [-3.374, 5.844, 7.0], [-5.302, 4.174, 7.0]]}, "structure_after_dft": {"cell_A": [[-1.446, 7.513, 0.0], [-5.784, -5.009, 0.0], [0.0, 0.0, 34.483]], "symbols": ["W", "N", "Si", "N", "N", "Si", "N", "W", "N", "Si", "N", "N", "Si", "N", "W", "N", "Si", "N", "N", "Si", "N", "W", "N", "Si", "N", "N", "Si", "N", "W", "N", "Si", "N", "N", "Si", "N", "W", "N", "Si", "N", "N", "Si", "N", "W", "N", "Si", "N", "N", "Si", "N", "Zn", "Zn", "Zn", "Zn", "Zn", "Zn", "Zn", "Zn", "Zn", "Zn", "Zn", "Zn", "Zn", "Zn", "Zn", "Zn", "Zn", "Zn", "Zn", "Zn", "Zn", "Zn", "Zn", "Zn", "Zn", "Zn", "Zn", "Zn", "Zn", "Zn", "Zn", "Zn", "Zn", "Zn", "Zn", "Zn", "Zn", "Zn", "Zn", "Zn", "Zn", "Zn", "Zn", "Zn", "Zn"], "positions_A": [[-5.77, 3.363, 23.984], [-5.77, 5.033, 25.234], [-5.77, 5.033, 26.969], [-4.324, 4.198, 27.462], [-5.77, 5.033, 22.733], [-5.77, 5.033, 20.999], [-4.324, 4.198, 20.51], [-7.216, 5.868, 23.984], [-7.216, 7.537, 25.234], [-7.216, 7.537, 26.969], [-5.77, 6.702, 27.462], [-7.215, 7.537, 22.733], [-7.216, 7.538, 20.999], [-5.77, 6.702, 20.506], [-4.324, 5.868, 23.984], [-4.324, 7.537, 25.234], [-4.324, 7.537, 26.969], [-2.878, 6.702, 27.462], [-4.324, 7.537, 22.733], [-4.324, 7.537, 20.999], [-2.878, 6.702, 20.509], [-5.77, 8.372, 23.984], [-5.77, 10.042, 25.235], [-5.77, 10.042, 26.969], [-4.324, 9.207, 27.462], [-5.77, 10.042, 22.734], [-5.769, 10.042, 21.0], [-4.324, 9.206, 20.51], [-1.432, 5.868, 23.984], [-1.432, 7.537, 25.234], [-1.432, 7.537, 26.968], [0.014, 6.702, 27.462], [-1.432, 7.537, 22.733], [-1.432, 7.537, 20.999], [0.015, 6.703, 20.509], [-2.878, 8.372, 23.984], [-2.878, 10.042, 25.235], [-2.878, 10.042, 26.969], [-1.432, 9.207, 27.462], [-2.878, 10.042, 22.734], [-2.878, 10.042, 21.0], [-1.433, 9.208, 20.509], [-4.324, 10.876, 23.984], [-4.324, 12.546, 25.235], [-4.324, 12.546, 26.969], [-2.878, 11.711, 27.462], [-4.324, 12.546, 22.734], [-4.324, 12.546, 21.0], [-2.878, 11.712, 20.51], [-0.962, 5.007, 17.071], [-2.892, 3.34, 17.075], [-0.481, 2.502, 17.102], [-4.824, 1.671, 17.099], [-2.413, 0.837, 17.078], [-0.0, 0.001, 17.045], [-4.338, -0.834, 17.158], [-3.372, 5.848, 17.097], [-5.3, 4.179, 17.063], [-5.784, -1.113, 14.616], [-1.928, 2.226, 14.616], [-5.302, -3.618, 14.616], [-3.856, 0.556, 14.616], [-1.446, -0.278, 14.616], [-6.266, 1.391, 14.616], [-3.374, -1.948, 14.616], [-2.41, 4.731, 14.616], [-4.338, 3.061, 14.616], [-0.964, 5.009, 12.154], [-2.892, 3.339, 12.154], [-0.482, 2.504, 12.154], [-4.82, 1.67, 12.154], [-2.41, 0.835, 12.154], [0.0, 0.0, 12.154], [-4.338, -0.835, 12.154], [-3.374, 5.844, 12.154], [-5.302, 4.174, 12.154], [-5.784, -1.113, 9.688], [-1.928, 2.226, 9.688], [-5.302, -3.618, 9.688], [-3.856, 0.556, 9.688], [-1.446, -0.278, 9.688], [-6.266, 1.391, 9.688], [-3.374, -1.948, 9.688], [-2.41, 4.731, 9.688], [-4.338, 3.061, 9.688], [-0.964, 5.009, 7.218], [-2.892, 3.339, 7.218], [-0.482, 2.504, 7.218], [-4.82, 1.67, 7.218], [-2.41, 0.835, 7.218], [0.0, 0.0, 7.218], [-4.338, -0.835, 7.218], [-3.374, 5.844, 7.218], [-5.302, 4.174, 7.218]]}}], "run_times": ["starting structure from the learned potential PET-MAD, 2 runs (85 to 94 atoms): 82 to 84 s each on 16 vCPUs (AMD EPYC).", "r²SCAN+rVV10 relaxation in our DFT code, 2 runs (85 to 94 atoms): 740 to 1,246 s each on 16 vCPUs (AMD EPYC).", "r²SCAN+rVV10 single point in our DFT code, 2 runs (85 to 94 atoms): 138 to 164 s each on 60 vCPUs (Intel Xeon).", "r²SCAN+rVV10 single points on the whole and its two parts in our DFT code, 2 runs (85 to 94 atoms): 141 to 216 s each on 16 vCPUs (AMD EPYC)."]}